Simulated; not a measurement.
{"formula": "InSbSe", "space_group": "Pm", "property": "infrared spectrum", "method": {"name": "r²SCAN+rVV10, from the harmonic vibrations at Γ and the Born charges, with the response to a field in r²SCAN", "program": "dft", "known_error": "In our tests of r²SCAN on 200 measured infrared and Raman lines of 41 crystals, half of the frequencies were within 1.6% and nine in ten within 7%, soft ones worst, but no intensity was compared with a measurement."}, "notes": ["By symmetry, the optical modes are 10A′ + 5A″, seen in both Raman and infrared spectra.", "The lines are at their harmonic, transverse frequencies. Stability away from Γ wasn't calculated. Only some are described one by one, mostly the strongest. Intensities are areas, averaged over directions and for a mole of the formula as it's written. A relative one has the largest as 100. Brackets give the direction of the field that is absorbed. Only the main shares of the kinetic energy are given. A line with no motion named may still stretch bonds.", "The values leave out spin–orbit coupling.", "The remaining notes are on the crystal's structure and ground state.", "Without spin–orbit coupling, a narrow gap in r²SCAN+rVV10 of a compound of Sb, Te, Hg or Tl can be too wide as well as too narrow."], "values": {"infrared_active_lines": 15, "strongest_line_cm-1": 171, "its_intensity_km_per_mol": 119, "total_intensity_km_per_mol": 330, "highest_polar_longitudinal_frequency_cm-1": 221, "lines": [{"frequency_cm-1": 33, "symmetry": "A′ (⊥ b)", "relative_intensity": 0, "raman_active": true, "kinetic_energy": "Sb 49%, In 34%, Se 17%"}, {"frequency_cm-1": 68, "symmetry": "A′ (⊥ b)", "relative_intensity": 3, "raman_active": true, "kinetic_energy": "Sb 45%, In 38%, Se 17%"}, {"frequency_cm-1": 129, "symmetry": "A′ (⊥ b)", "relative_intensity": 9, "raman_active": true, "kinetic_energy": "Sb 52%, Se 42%"}, {"frequency_cm-1": 147, "symmetry": "A′ (⊥ b)", "relative_intensity": 5, "raman_active": true, "kinetic_energy": "Sb 47%, Se 43%"}, {"frequency_cm-1": 169, "symmetry": "A′ (⊥ b)", "relative_intensity": 74, "raman_active": true, "kinetic_energy": "Se 51%, In 42%", "motion": "stretches In–Se"}, {"frequency_cm-1": 171, "symmetry": "A″ (∥ b)", "relative_intensity": 100, "raman_active": true, "kinetic_energy": "Se 61%, In 39%", "motion": "stretches In–Se"}, {"frequency_cm-1": 180, "symmetry": "A″ (∥ b)", "relative_intensity": 17, "raman_active": true, "kinetic_energy": "Se 66%, In 32%", "motion": "stretches In–Se"}, {"frequency_cm-1": 192, "symmetry": "A′ (⊥ b)", "relative_intensity": 3, "raman_active": true, "kinetic_energy": "In 53%, Se 42%", "motion": "stretches In–Se"}, {"frequency_cm-1": 209, "symmetry": "A′ (⊥ b)", "relative_intensity": 34, "raman_active": true, "kinetic_energy": "Se 51%, In 41%", "motion": "stretches In–Se"}, {"frequency_cm-1": 214, "symmetry": "A′ (⊥ b)", "relative_intensity": 29, "raman_active": true, "kinetic_energy": "In 55%, Se 36%", "motion": "stretches In–Se and In–Sb"}], "all_absorbing_lines_cm-1": [33, 46, 60, 68, 88, 129, 147, 162, 169, 171, 180, 183, 192, 209, 214], "their_relative_intensities": [0, 1, 0, 3, 2, 9, 5, 1, 74, 100, 17, 0, 3, 34, 29]}, "structure": {"cell": {"a": 6.799, "b": 4.073, "c": 7.56, "beta": 106.9}, "sites": [["In", "1a", 0, 0, 0], ["In", "1b", 0.4662, 0.5, 0.0224], ["Sb", "1a", 0.2001, 0, 0.3854], ["Sb", "1b", 0.4986, 0.5, 0.401], ["Se", "1a", 0.5966, 0, 0.8639], ["Se", "1b", 0.0806, 0.5, 0.8069]], "relaxed_in": "r²SCAN+rVV10", "starting_structure": "a calculated one from the Alexandria database"}, "ground_state": {"method": "r²SCAN+rVV10", "program": "dft", "energy_above_hull_meV_per_atom": 28, "magnetic_order": "none"}, "notes_on_the_results": {"notes": ["The Born charges, as means over directions and each element's atoms, are 2.23 for In, −0.10 for Sb and −2.14 for Se."]}, "run_times": {"this_property": ["r²SCAN+rVV10 finite-difference Γ-point phonons with their ground state (6 atoms, 120 k-points): 3.1 min on 16 vCPUs (AMD EPYC).", "r²SCAN DFPT permittivity and Born charges with their ground state (6 atoms, 120 k-points, 840-point k-mesh for the field's response in a reduced basis): 4.0 min on 16 vCPUs (AMD EPYC).", "Together these used 1.9 vCPU-hours."]}}